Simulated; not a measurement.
{"formula": "CdP4", "space_group": "P2_1/c", "property": "the gap and the moments in a hybrid functional", "method": {"name": "a hybrid functional, starting from the crystal as relaxed in r²SCAN", "program": "dft", "settings": {"hybrid": "r2SCAN0"}, "run_in": "r²SCAN0", "as_run": ["The DFT code calculated the crystal as relaxed in r²SCAN, with no atom moved, in r²SCAN0, which has 25% exact exchange at every range, with the rest of exchange and correlation from r²SCAN."], "in_general": "Bands and any moments are made self-consistent in the hybrid from the ground state's magnetic order, with atoms held and without spin–orbit coupling. The less a crystal screens, the more exact exchange it needs. In our tests against 125 nonmagnetic solids' measured gaps, HSE06 was mostly nearer where PBE0 gave under 5 eV, which averaged 0.5 too wide. PBE0 was nearer above. Beyond 6.5 eV both fell short. The DFT code gives the levels and the moments, and our own scripts find the band edges among them."}, "notes": ["The DFT code calculated the crystal as relaxed in r²SCAN, with no atom moved, in r²SCAN0, which has 25% exact exchange at every range, with the rest of exchange and correlation from r²SCAN."], "values": {"band_gap_by_r²SCAN0_in_eV": 1.77}, "structure": {"cell": {"a": 5.29, "b": 5.176, "c": 7.662, "beta": 99.48}, "sites": [["Cd", "2a", 0, 0, 0], ["P", "4e", 0.2622, 0.2104, 0.7517], ["P", "4e", 0.3995, 0.602, 0.1002]], "relaxed_in": "r²SCAN", "starting_structure": "a measured one from the Crystallography Open Database"}, "notes_on_the_results": {"notes": ["Band gap (r²SCAN0): 1.77 eV, indirect, from Γ to a point near k = (0.11, 0, −0.21). At their nearest, the two edges' k-points lie 0.20 Å⁻¹ apart. The least direct gap is 1.96 eV, at a point near k = (0.05, 0, −0.02). r²SCAN's own gap is 0.62 eV, and its least direct gap is 0.81 eV. Here k is in the reciprocal axes of the conventional cell."]}, "run_times": {"this_calculation": ["r²SCAN0 single point (10 atoms, 72 k-points): 40 s on 16 vCPUs (AMD EPYC).", "r²SCAN0 single point with band energies (10 atoms, 72 k-points, bands at 6 k-points): 84 s on 16 vCPUs (Intel Xeon).", "Together these used 33 vCPU-minutes."]}}